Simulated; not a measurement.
{"formula": "PbIF", "space_group": "P4/nmm", "property": "effective masses", "method": {"name": "r²SCAN+rVV10 without spin–orbit coupling or phonons, as the bare bands' conductivity masses, averaged over each edge's carriers at 300 K", "program": "The DFT code and BoltzTraP2 26.3.1", "known_error": "Without spin–orbit coupling, masses in compounds of Tl, Pb, Bi, Po or At can be far off, and in our tests on two lead chalcogenides were about four times the measured ones or more."}, "notes": ["A carrier's mass is the harmonic mean over directions.", "The distance to the next band is the least at one k-point, among the states within 0.1 eV of the edge.", "Spin–orbit coupling on its heavy atoms can change the masses markedly.", "The remaining notes are on the crystal's structure and ground state.", "Without spin–orbit coupling, the gap in r²SCAN+rVV10 of a halide of Tl or Pb is typically about 10% too narrow.", "With spin–orbit coupling a gap in r²SCAN+rVV10 is usually too narrow, so it needn't be nearer the real one than the gap without."], "values": {"electron_mass_mₑ": 0.38, "electron_masses_by_direction_mₑ": {"in the ab plane": 0.32, "along c": 0.62}, "electron_density_of_states_mass_mₑ": 0.39, "effective_density_of_conduction_states_at_300_K_per_cm3": 6.1e+18, "conduction_bottom_at": "Z", "distance_to_the_next_conduction_band_eV": 1.58, "hole_mass_mₑ": 0.91, "hole_masses_by_direction_mₑ": {"in the ab plane": 0.94, "along c": 0.84}, "hole_density_of_states_mass_mₑ": 0.86, "effective_density_of_valence_states_at_300_K_per_cm3": 2e+19, "valence_top_at": "Z", "distance_to_the_next_valence_band_eV": 0.4}, "structure": {"origin_choice": 2, "cell": {"a": 4.21, "c": 8.906}, "sites": [["Pb", "2c", 0.25, 0.25, 0.1607], ["I", "2c", 0.25, 0.25, 0.6654], ["F", "2a", 0.75, 0.25, 0]], "relaxed_in": "r²SCAN+rVV10", "starting_structure": "a measured one from the Crystallography Open Database"}, "ground_state": {"method": "r²SCAN+rVV10", "program": "dft", "energy_above_hull_meV_per_atom": 0, "magnetic_order": "none"}, "run_times": {"this_property": ["r²SCAN+rVV10 single point with band energies, 2 runs (6 atoms, 64 k-points): 7 s (bands at 46 k-points) and 9 s (bands at 50 k-points) on 4 vCPUs (AMD EPYC).", "r²SCAN+rVV10 single point with band energies, 4 runs (6 atoms, 64 k-points): from 4 s (bands at 173 k-points) to 7 s (bands at 320 k-points) on 16 vCPUs (AMD EPYC), summing to 24 s.", "BoltzTraP2, band interpolation and Boltzmann transport (6 atoms, 3 bands, 480 irreducible k-points): 21 s on 4 vCPUs (AMD EPYC).", "Together these used 8.9 vCPU-minutes."]}}